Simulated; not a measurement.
{"formula": "KAgIBr6", "space_group": "P1", "property": "refractive index and optical absorption", "method": {"name": "r²SCAN+rVV10 by independent particles, moved to HSE06's gap, without excitons, local fields, phonons or spin–orbit coupling", "program": "dft", "known_error": "We have no test on magnets, and in our tests on 54 other crystals with direct gaps over 1.2 eV, it missed the refractive index measured below the gap by 3% on average."}, "notes": ["The onsets share the error of HSE06's gap. We have no test on such magnets, and in our tests on 44 magnetic insulators of 3d metals HSE06 missed the measured gap by 0.7 eV on average.", "The remaining notes are on the crystal's structure and ground state.", "r²SCAN+rVV10 can choose the wrong magnetic order, or give one to a crystal that really has none."], "caution": "Some of these results are doubtful; see the notes after them.", "structure": {"cell": {"a": 4.287, "b": 6.178, "c": 11.214, "alpha": 81.33, "beta": 86.14, "gamma": 82.12}, "sites": [["K", "1a", 0, 0, 0], ["Ag", "1a", 0.5079, 0.6814, 0.3209], ["I", "1a", 0.3026, 0.4189, 0.6615], ["Br", "1a", 0.0158, 0.5203, 0.8728], ["Br", "1a", 0.1025, 0.796, 0.5081], ["Br", "1a", 0.4427, 0.068, 0.2037], ["Br", "1a", 0.5426, 1.0208, 0.7725], ["Br", "1a", 0.6087, 0.2959, 0.4596], ["Br", "1a", 0.9878, 0.5423, 0.1901]], "relaxed_in": "r²SCAN+rVV10", "starting_structure": "a calculated one from the Alexandria database"}, "values": {"refractive_index_at_long_wavelengths": 3.14, "electronic_permittivity": 11.5, "refractive_index_at_589_nm": 2.04, "refractive_index_at_589_nm_by_polarisation": {"at 34° from b": 1.28, "at 28° from a": 1.72, "at 17° from c": 3.12}, "birefringence_at_long_wavelengths": 3.055, "birefringence_at_589_nm": 1.84, "abbe_number": null, "onset_of_direct_absorption_at_1_per_μm_eV": 1.06, "onset_above_band_gap_eV": 0.03, "onset_of_direct_absorption_at_10_per_μm_eV": 1.06, "direct_absorption_at_589_nm_per_μm": 6.2, "efficiency_of_an_ideal_solar_cell_0.5_μm_thick_by_direct_absorption_percent": 30.6}, "ground_state": {"method": "r²SCAN+rVV10", "program": "dft", "energy_above_hull_meV_per_atom": 45, "magnetic_order": "antiferromagnetic"}, "notes_on_the_results": {"notes": ["Every transition is moved up by 0.76 eV, which makes the least direct gap 1.06 eV, as in HSE06. The band gap in HSE06 is 1.03 eV, and without phonons nothing is absorbed between the two.", "The transition across r²SCAN+rVV10's least direct gap is weak: its Kane energy 2|p|²/m is 0.63 eV, as a mean over polarisations. The first transition at that point whose mean Kane energy is 1 eV or more lies 2.12 eV higher. But absorption is strong just above that gap, so the transition across the least direct gap doesn't describe the edge.", "The polarisations' onsets lie close together: their spread, from where one reaches 1 per μm to where all do, is 0.01 eV.", "Up to 8 eV, the mean ε₂, smoothed by 0.1 eV, has peaks of 33 at 1.1 eV, 3.0 at 1.8 eV, 3.1 at 2.4 eV and 9.4 at 3.6 eV.", "Light of 589 nm lies above the direct gap, so the index there is the real part of a complex one, which we haven't tested and which can change fast with the wavelength. The mean index rises by 0.3078 from 656 to 486 nm, for an Abbe number of 3.4, which doesn't count, since the crystal absorbs at or near those wavelengths.", "The mean indices, the absorption, its onsets and the efficiency are from n and k averaged over the three principal polarisations, whose permittivities are the eigenvalues of the complex tensor. The electronic permittivity is the mean of those eigenvalues in the static limit, and so needn't be the mean index squared. At 589 nm the three polarisations have indices of 1.29, 1.71 and 3.12, and coefficients 4πk/λ of 13, 1.8 and 4.3 per μm. Where the polarisations differ much, a real film or powder can be far from their mean, depending on its grains' size and orientation.", "Sunlight (AM1.5G) offers 46.8 mA/cm² above the band gap of 1.03 eV, of which a film 500 nm thick on a mirror, with no reflection at its front, absorbs 45.3. With only the radiative loss of a perfect absorber with that gap, a film's efficiency would be 30.6%. That is as uncertain as the absorption near the edge.", "Part of the solar current comes from photon energies at which a polarisation has a negative ε₁, and a flat face would reflect over 90% of its light. Leaving those k out would lower the efficiency from 30.6 to 25.4%.", "The shift exceeds the gap that it corrects, so the strength of the absorption near the edge is uncertain. Where that absorption is strong, the index is uncertain too, even at long wavelengths. In a magnet one shift for all transitions is crude, and those within an ion's own shell, which colour many such crystals, are missing. Local fields, which are strong in a molecule or a molecular ion, would lower the index most along its bonds, and can halve the birefringence. If p, d or f levels of I form a band edge, spin–orbit coupling mixes them, which can brighten a weak or forbidden transition, though not one that parity forbids.", "The remaining notes are on the crystal's structure and ground state.", "The crystal's relaxation moved far from the starting structure.", "In r²SCAN+rVV10, a gap as narrow as this crystal's is often half the real one, or less."]}, "run_times": {"this_property": ["HSE06 single point with band energies (18 atoms, 18 k-points, bands at 11 k-points, spin-polarised): 3.1 min on 32 vCPUs (Intel Xeon).", "r²SCAN+rVV10 single point with independent-particle optics (18 atoms, 168 k-points, 84-point k-mesh for the optics, 188 bands, k·p interpolation between the k-points, spin-polarised): 5.5 min on 16 vCPUs (Intel Xeon).", "r²SCAN+rVV10 single point with independent-particle optics (18 atoms, 168 k-points, 1 k-point for the optics, 24 empty bands, spin-polarised): 6.3 min on 16 vCPUs (Intel Xeon).", "Together these used 4.8 vCPU-hours."]}}